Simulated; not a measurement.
{"formula": "Ba4AsSe2", "space_group": "Cmcm", "property": "magnetic ground state among collinear orders", "method": {"name": "r²SCAN+rVV10", "program": "dft", "known_error": "On insulators without a U in our tests, it told rightly whether a magnet has a net moment or is an antiferromagnet in 124 of 135, missed measured ordered moments by 0.4 μB on average, and gave an order to 9 of 22 that really have none. Its competing phases and elements may have used any of our builds. Put on one zero, their energies agreed within 0.13 meV per atom in nine of ten, but about one magnetic run in fifty ended in another state."}, "notes": ["The moments are spins alone, and a site's is that within a sphere whose radius is about 0.4 of its atom's shortest bond.", "A label such as Ba2 counts that element's sites, in the structure's order."], "caution": "Some of these results are doubtful; see the notes after them.", "structure": {"cell": {"a": 4.645, "b": 15.115, "c": 15.489}, "sites": [["Ba", "4a", 0, 0, 0], ["Ba", "4c", 0, 0.4573, 0.25], ["Ba", "8f", 0, 0.2766, 0.6294], ["As", "4c", 0, 0.1143, 0.25], ["Se", "8f", 0, 0.3643, 0.059]], "relaxed_in": "r²SCAN+rVV10", "starting_structure": "a calculated one from the Alexandria database"}, "values": {"magnetic_order": "antiferromagnetic", "kind_of_order_is_decided_in_this_method": true, "net_moment_μB_per_formula_unit": 0.0, "site_moments_μB": {"Ba2": [0.07, -0.07], "Ba3": [0.04, -0.04]}, "list_of_orders": [{"order": "the ground state's order (spins opposed in none of the Ba2–Ba3 pairs at 4.44 Å, none of the Ba3–Ba3 pairs at 4.64 Å, all at 4.70 Å and all of the Ba2–Ba3 pairs at 6.48 Å)", "energy_meV_per_magnetic_atom": -3.2}, {"order": "spins opposed in all of the Ba2–Ba3 pairs at 4.44 Å, none of the Ba3–Ba3 pairs at 4.64 Å, all at 4.70 Å and all of the Ba2–Ba3 pairs at 6.48 Å", "energy_meV_per_magnetic_atom": -1.6}, {"order": "spins opposed in none of the Ba2–Ba3 pairs at 4.44 Å, none of the Ba3–Ba3 pairs at 4.64 Å, half at 4.70 Å and half of the Ba2–Ba3 pairs at 6.48 Å", "energy_meV_per_magnetic_atom": -1.5}, {"order": "parallel spins", "energy_meV_per_magnetic_atom": 0}]}, "ground_state": {"method": "r²SCAN+rVV10", "program": "dft", "energy_above_hull_meV_per_atom": 68}, "notes_on_the_results": {"notes": ["By their coarse meshes of k-points, the list's energies can be several meV off.", "Spins are parallel out to 4.65 Å, and opposed in all of the Ba3–Ba3 pairs at 4.70 Å and in none at 5.96 Å. Each spin is spread over several atoms or lies between them. The spin density's absolute value adds up to 0.86 μB per formula unit, and the moments within atomic spheres, without their signs, to 0.16. The state that counts as parallel spins has a net moment of 0.98 μB per formula unit.", "This is the lowest state found from 21 collinear starts. The list's distances and energies, per magnetic atom, are from rougher runs with fewer k-points, on the structure relaxed from parallel spins. With the two compared states relaxed and with the full k-points, this state lies 3.4 meV per magnetic atom below parallel spins. Most of the moment lies outside the spheres of the atoms that count as magnetic, so these energies aren't couplings between those atoms' spins. The list leaves out the starts that lost their opposed spins, or that were compared only on other k-points, and some higher states. The atoms that count as magnetic here are 3/4 of the Ba."]}}